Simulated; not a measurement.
{"series": "A free film of monoclinic (P2₁/c) ZrO2 with (111) faces, at its crystal's own lattice, bare", "what_changes": "the thickness", "about": "These values are gathered from the members' own records, and the series may have further members that aren't given here. A pair of members is compared in the methods that have both. The methods disagree on it if two put it in opposite orders, each by more than any stated margin, and it's otherwise too close to tell if one is within that margin. Signs are counted likewise. A percentage is null where the mean size is within the margin. Agreement between methods doesn't show that they're right.", "quantities": [{"quantity": "the mean surface energy of its two faces, in J/m²", "methods_and_checks": ["Single points, in VASP unless another code is named, on r²SCAN+rVV10 structures that the learned potential PET-MAD searched, at 0 K with static nuclei. One-shot HSE06 is HSE06's energy and levels on r²SCAN+rVV10's orbitals, without self-consistency. r²SCAN+rVV10's bare surface energies, as means over Wulff shapes, against 17 measured on oxides, nearly all by calorimetry on powders: 28% off on average (our mark is 25%), and 7 are too large in size; the changes between them are 79% off (mark 50%), and 37 of 49 go the right way. This missed our marks. The measurements disagree too: monoclinic ZrO2 has 3.45 J/m² by its heat of solution (Radha et al., 2009), and 1.93 by that of adsorbing water (Drazin and Castro, 2015). r²SCAN+rVV10's shifts of the outer atoms, against 18 from diffraction on TiO2, Al2O3, MgO and ZnO: 64% off on average (our mark is 40%), and 12 are too large in size; 16 of 18 have the right sign. This missed our marks. A search with twice the effort, from another seed, found a lower form, by over 0.02 J/m², in 0 of 40 bare films that keep their phase. The largest gain was 0.00 J/m², or 0% of their mean surface energy. The records give the forms so found, but a film with no such start may have missed as much."], "members": [{"member": "2 layers", "r²SCAN+rVV10": 1.52, "r²SCAN": 1.313, "PBEsol": 1.257, "LDA": 1.493, "one-shot HSE06": 1.221, "HSE06": 1.221}, {"member": "3 layers", "r²SCAN+rVV10": 1.54, "r²SCAN": 1.323, "PBEsol": 1.266, "LDA": 1.502, "one-shot HSE06": 1.228, "HSE06": 1.227}, {"member": "4 layers", "r²SCAN+rVV10": 1.564, "r²SCAN": 1.343, "PBEsol": 1.287, "LDA": 1.525, "one-shot HSE06": 1.247, "HSE06": 1.246}, {"member": "5 layers", "r²SCAN+rVV10": 1.564, "r²SCAN": 1.34, "PBEsol": 1.283, "LDA": 1.519, "one-shot HSE06": 1.242}, {"member": "6 layers", "r²SCAN+rVV10": 1.566, "r²SCAN": 1.341, "PBEsol": 1.284, "LDA": 1.52, "one-shot HSE06": 1.244}, {"member": "8 layers", "r²SCAN+rVV10": 1.565, "r²SCAN": 1.34, "PBEsol": 1.282, "LDA": 1.52, "one-shot HSE06": 1.242}, {"member": "10 layers", "r²SCAN+rVV10": 1.565, "r²SCAN": 1.338, "PBEsol": 1.282, "LDA": 1.522, "one-shot HSE06": 1.242}], "agreement": {"margin": 0.02, "all methods": {"on_each_member's_sign": {"agree": 7, "disagree": 0}, "on_each_pair's_order": {"agree": 5, "disagree": 0, "too_close_to_tell": 16}}, "r²SCAN against r²SCAN+rVV10": {"on_each_member's_sign": {"agree": 7, "disagree": 0}, "on_each_pair's_order": {"agree": 5, "disagree": 0, "too_close_to_tell": 16}, "mean_difference": -0.221, "mean_absolute_difference_as_percent_of_the_mean_size": 14.2, "mean_absolute_difference_in_changes_between_members_as_percent_of_their_mean_size": null}, "PBEsol against r²SCAN+rVV10": {"on_each_member's_sign": {"agree": 7, "disagree": 0}, "on_each_pair's_order": {"agree": 6, "disagree": 0, "too_close_to_tell": 15}, "mean_difference": -0.278, "mean_absolute_difference_as_percent_of_the_mean_size": 17.9, "mean_absolute_difference_in_changes_between_members_as_percent_of_their_mean_size": null}, "LDA against r²SCAN+rVV10": {"on_each_member's_sign": {"agree": 7, "disagree": 0}, "on_each_pair's_order": {"agree": 6, "disagree": 0, "too_close_to_tell": 15}, "mean_difference": -0.0404, "mean_absolute_difference_as_percent_of_the_mean_size": 2.6, "mean_absolute_difference_in_changes_between_members_as_percent_of_their_mean_size": null}, "one-shot HSE06 against r²SCAN+rVV10": {"on_each_member's_sign": {"agree": 7, "disagree": 0}, "on_each_pair's_order": {"agree": 5, "disagree": 0, "too_close_to_tell": 16}, "mean_difference": -0.317, "mean_absolute_difference_as_percent_of_the_mean_size": 20.4, "mean_absolute_difference_in_changes_between_members_as_percent_of_their_mean_size": null}, "HSE06 against r²SCAN+rVV10": {"on_each_member's_sign": {"agree": 3, "disagree": 0}, "on_each_pair's_order": {"agree": 1, "disagree": 0, "too_close_to_tell": 2}, "mean_difference": -0.31, "mean_absolute_difference_as_percent_of_the_mean_size": 20.1, "mean_absolute_difference_in_changes_between_members_as_percent_of_their_mean_size": 43.2}}}, {"quantity": "the film's energy over the compound's usual crystal, in meV per cation", "methods_and_checks": ["Single points, in VASP unless another code is named, on r²SCAN+rVV10 structures that the learned potential PET-MAD searched, at 0 K with static nuclei. One-shot HSE06 is HSE06's energy and levels on r²SCAN+rVV10's orbitals, without self-consistency. r²SCAN+rVV10's bare surface energies, as means over Wulff shapes, against 17 measured on oxides, nearly all by calorimetry on powders: 28% off on average (our mark is 25%), and 7 are too large in size; the changes between them are 79% off (mark 50%), and 37 of 49 go the right way. This missed our marks. The measurements disagree too: monoclinic ZrO2 has 3.45 J/m² by its heat of solution (Radha et al., 2009), and 1.93 by that of adsorbing water (Drazin and Castro, 2015). r²SCAN+rVV10's shifts of the outer atoms, against 18 from diffraction on TiO2, Al2O3, MgO and ZnO: 64% off on average (our mark is 40%), and 12 are too large in size; 16 of 18 have the right sign. This missed our marks. A search with twice the effort, from another seed, found a lower form, by over 0.02 J/m², in 0 of 40 bare films that keep their phase. The largest gain was 0.00 J/m², or 0% of their mean surface energy. The records give the forms so found, but a film with no such start may have missed as much."], "members": [{"member": "2 layers", "r²SCAN+rVV10": 1171.8, "r²SCAN": 1012.3, "PBEsol": 969.0, "LDA": 1151.4, "one-shot HSE06": 941.8, "HSE06": 941.3}, {"member": "3 layers", "r²SCAN+rVV10": 791.5, "r²SCAN": 680.0, "PBEsol": 650.8, "LDA": 772.0, "one-shot HSE06": 631.1, "HSE06": 630.7}, {"member": "4 layers", "r²SCAN+rVV10": 603.1, "r²SCAN": 517.6, "PBEsol": 496.2, "LDA": 587.9, "one-shot HSE06": 480.8, "HSE06": 480.4}, {"member": "5 layers", "r²SCAN+rVV10": 482.4, "r²SCAN": 413.4, "PBEsol": 395.6, "LDA": 468.5, "one-shot HSE06": 383.1}, {"member": "6 layers", "r²SCAN+rVV10": 402.5, "r²SCAN": 344.7, "PBEsol": 329.9, "LDA": 390.7, "one-shot HSE06": 319.7}, {"member": "8 layers", "r²SCAN+rVV10": 301.8, "r²SCAN": 258.3, "PBEsol": 247.2, "LDA": 292.9, "one-shot HSE06": 239.5}, {"member": "10 layers", "r²SCAN+rVV10": 241.3, "r²SCAN": 206.3, "PBEsol": 197.7, "LDA": 234.7, "one-shot HSE06": 191.5}], "agreement": {"margin": 3.0, "all methods": {"on_each_member's_sign": {"agree": 7, "disagree": 0}, "on_each_pair's_order": {"agree": 21, "disagree": 0}}, "r²SCAN against r²SCAN+rVV10": {"on_each_member's_sign": {"agree": 7, "disagree": 0}, "on_each_pair's_order": {"agree": 21, "disagree": 0}, "mean_difference": -80.3, "mean_absolute_difference_as_percent_of_the_mean_size": 14.1, "mean_absolute_difference_in_changes_between_members_as_percent_of_their_mean_size": 13.5}, "PBEsol against r²SCAN+rVV10": {"on_each_member's_sign": {"agree": 7, "disagree": 0}, "on_each_pair's_order": {"agree": 21, "disagree": 0}, "mean_difference": -101.0, "mean_absolute_difference_as_percent_of_the_mean_size": 17.7, "mean_absolute_difference_in_changes_between_members_as_percent_of_their_mean_size": 17.2}, "LDA against r²SCAN+rVV10": {"on_each_member's_sign": {"agree": 7, "disagree": 0}, "on_each_pair's_order": {"agree": 21, "disagree": 0}, "mean_difference": -13.8, "mean_absolute_difference_as_percent_of_the_mean_size": 2.4, "mean_absolute_difference_in_changes_between_members_as_percent_of_their_mean_size": 1.7}, "one-shot HSE06 against r²SCAN+rVV10": {"on_each_member's_sign": {"agree": 7, "disagree": 0}, "on_each_pair's_order": {"agree": 21, "disagree": 0}, "mean_difference": -115.0, "mean_absolute_difference_as_percent_of_the_mean_size": 20.2, "mean_absolute_difference_in_changes_between_members_as_percent_of_their_mean_size": 19.5}, "HSE06 against r²SCAN+rVV10": {"on_each_member's_sign": {"agree": 3, "disagree": 0}, "on_each_pair's_order": {"agree": 3, "disagree": 0}, "mean_difference": -171.0, "mean_absolute_difference_as_percent_of_the_mean_size": 20.0, "mean_absolute_difference_in_changes_between_members_as_percent_of_their_mean_size": 19.0}}}, {"quantity": "the film's gap, in eV", "methods_and_checks": ["Single points, in VASP unless another code is named, on r²SCAN+rVV10 structures that the learned potential PET-MAD searched, at 0 K with static nuclei. One-shot HSE06 is HSE06's energy and levels on r²SCAN+rVV10's orbitals, without self-consistency. The crystals' ionisation energies in HSE06, one-shot or self-consistent, against 9 from photoemission on oxides and GaN: 7% off on average (our mark is 10%), and 3 are too large in size; the changes between them are 71% off (mark 50%), and 24 of 27 go the right way. This missed our marks. A search with twice the effort, from another seed, found a lower form, by over 0.02 J/m², in 0 of 40 bare films that keep their phase. The largest gain was 0.00 J/m², or 0% of their mean surface energy. The records give the forms so found, but a film with no such start may have missed as much. One-shot gaps are wider than self-consistent ones by 10% in TiO2, 32% in CeO2, and within 5% of them in our other compounds that had both."], "members": [{"member": "2 layers", "r²SCAN+rVV10": 4.39, "one-shot HSE06": 5.58, "HSE06": 5.47}, {"member": "3 layers", "r²SCAN+rVV10": 4.2, "one-shot HSE06": 5.41, "HSE06": 5.31}, {"member": "4 layers", "r²SCAN+rVV10": 4.26, "one-shot HSE06": 5.46, "HSE06": 5.36}, {"member": "5 layers", "r²SCAN+rVV10": 4.23, "one-shot HSE06": 5.42}, {"member": "6 layers", "r²SCAN+rVV10": 4.16, "one-shot HSE06": 5.35}, {"member": "8 layers", "r²SCAN+rVV10": 4.09, "one-shot HSE06": 5.28}, {"member": "10 layers", "r²SCAN+rVV10": 4.07, "one-shot HSE06": 5.26}], "agreement": {"margin": 0.05, "all methods": {"on_each_member's_sign": {"agree": 7, "disagree": 0}, "on_each_pair's_order": {"agree": 16, "disagree": 0, "too_close_to_tell": 5}}, "one-shot HSE06 against r²SCAN+rVV10": {"on_each_member's_sign": {"agree": 7, "disagree": 0}, "on_each_pair's_order": {"agree": 16, "disagree": 0, "too_close_to_tell": 5}, "mean_difference": 1.19, "mean_absolute_difference_as_percent_of_the_mean_size": 28.4, "mean_absolute_difference_in_changes_between_members_as_percent_of_their_mean_size": 5.8}, "HSE06 against r²SCAN+rVV10": {"on_each_member's_sign": {"agree": 3, "disagree": 0}, "on_each_pair's_order": {"agree": 2, "disagree": 0, "too_close_to_tell": 1}, "mean_difference": 1.1, "mean_absolute_difference_as_percent_of_the_mean_size": 25.6, "mean_absolute_difference_in_changes_between_members_as_percent_of_their_mean_size": 15.8}}}, {"quantity": "the crystal's ionisation energy through the film's faces, as their mean, in eV", "methods_and_checks": ["Single points, in VASP unless another code is named, on r²SCAN+rVV10 structures that the learned potential PET-MAD searched, at 0 K with static nuclei. One-shot HSE06 is HSE06's energy and levels on r²SCAN+rVV10's orbitals, without self-consistency. The crystals' ionisation energies in HSE06, one-shot or self-consistent, against 9 from photoemission on oxides and GaN: 7% off on average (our mark is 10%), and 3 are too large in size; the changes between them are 71% off (mark 50%), and 24 of 27 go the right way. This missed our marks. A search with twice the effort, from another seed, found a lower form, by over 0.02 J/m², in 0 of 40 bare films that keep their phase. The largest gain was 0.00 J/m², or 0% of their mean surface energy. The records give the forms so found, but a film with no such start may have missed as much. One-shot gaps are wider than self-consistent ones by 10% in TiO2, 32% in CeO2, and within 5% of them in our other compounds that had both."], "members": [{"member": "2 layers", "r²SCAN+rVV10": 7.19, "one-shot HSE06": 7.93, "HSE06": 7.9}, {"member": "3 layers", "r²SCAN+rVV10": 7.22, "one-shot HSE06": 7.95, "HSE06": 7.91}, {"member": "4 layers", "r²SCAN+rVV10": 7.23, "one-shot HSE06": 7.96, "HSE06": 7.92}, {"member": "5 layers", "r²SCAN+rVV10": 7.2, "one-shot HSE06": 7.93}, {"member": "6 layers", "r²SCAN+rVV10": 7.23, "one-shot HSE06": 7.96}, {"member": "8 layers", "r²SCAN+rVV10": 7.24, "one-shot HSE06": 7.96}, {"member": "10 layers", "r²SCAN+rVV10": 7.24, "one-shot HSE06": 7.97}], "agreement": {"margin": 0.05, "all methods": {"on_each_member's_sign": {"agree": 7, "disagree": 0}, "on_each_pair's_order": {"agree": 0, "disagree": 0, "too_close_to_tell": 21}}, "one-shot HSE06 against r²SCAN+rVV10": {"on_each_member's_sign": {"agree": 7, "disagree": 0}, "on_each_pair's_order": {"agree": 0, "disagree": 0, "too_close_to_tell": 21}, "mean_difference": 0.73, "mean_absolute_difference_as_percent_of_the_mean_size": 10.1, "mean_absolute_difference_in_changes_between_members_as_percent_of_their_mean_size": null}, "HSE06 against r²SCAN+rVV10": {"on_each_member's_sign": {"agree": 3, "disagree": 0}, "on_each_pair's_order": {"agree": 0, "disagree": 0, "too_close_to_tell": 3}, "mean_difference": 0.697, "mean_absolute_difference_as_percent_of_the_mean_size": 9.7, "mean_absolute_difference_in_changes_between_members_as_percent_of_their_mean_size": null}}}, {"quantity": "the mean surface stress, in N/m", "methods_and_checks": ["Single points, in VASP unless another code is named, on r²SCAN+rVV10 structures that the learned potential PET-MAD searched, at 0 K with static nuclei. One-shot HSE06 is HSE06's energy and levels on r²SCAN+rVV10's orbitals, without self-consistency. It hasn't been checked against measurements. A search with twice the effort, from another seed, found a lower form, by over 0.02 J/m², in 0 of 40 bare films that keep their phase. The largest gain was 0.00 J/m², or 0% of their mean surface energy. The records give the forms so found, but a film with no such start may have missed as much."], "members": [{"member": "2 layers", "r²SCAN+rVV10": 3.41}, {"member": "3 layers", "r²SCAN+rVV10": 3.21}, {"member": "4 layers", "r²SCAN+rVV10": 3.25}, {"member": "5 layers", "r²SCAN+rVV10": 3.11}, {"member": "6 layers", "r²SCAN+rVV10": 3.1}, {"member": "8 layers", "r²SCAN+rVV10": 3.1}, {"member": "10 layers", "r²SCAN+rVV10": 3.19}]}]}